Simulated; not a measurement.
{"material": "WSeTe on SnSe₂", "family": "stacked monolayers of unlike semiconductors", "design": {"first": "SnSe2", "second": "WSeTe"}, "what": "The band offsets of one monolayer on another. The barrier for an electron is the second sheet's conduction edge less the first's, and for a hole the first's valence edge less the second's. Where a sheet's two faces are of different elements, the one named last faces the other sheet. A polar sheet's free structure may be given either way up. No sheet's stability was tested. Structures are Cartesian, in Å.", "method": "Each free sheet is relaxed in r²SCAN+rVV10 within its structure type, after a rough relaxation in PBEsol. Its band edges against the vacuum are HSE06's, with r²SCAN's shift by spin–orbit coupling. A slightly strained common cell, relaxed in r²SCAN+rVV10, adds the dipole that joining makes. It stands for a twisted or incommensurate stack, on which the spacing and binding depend. The sheets' mixing of states and screening of each other are left out, as are excitons, and an alloy is one ordered cell. All is in VASP, without spin polarisation.", "check_against_measurements": {"summary": "No barrier for electrons was scored against a measurement in this family. Five between dichalcogenides of Mo, W or Pt were missed by 0.07 eV on average (Baranowski 2017, Li 2021, Catanzaro 2023, Zhao 2024, Zhang 2025). The one that was found for another sheet, from MoS₂ into BN, is converted from two measurements for holes that disagree (Xing 2020, Huberich 2026), and the calculation is 1.3 eV under their mean. The barrier for holes failed its check, mostly through doubtful measurements that it missed by up to 2.8 eV, as from WSe₂ into SnS₂ (Zribi 2019). It was 0.4 to 0.5 eV too small into BN from three dichalcogenides (Ulstrup 2019, Sushko 2020, Magorrian 2022), and 0.4 too large from MoSe₂ into PbI₂ (Xiao 2020). From WS₂ into GaS it is 0.97 eV, against 0.58 for stoichiometric GaS and 0.92 for a sulphur-poor film (Lu 2021). The least change below is a guess from those misses. No binding energy was checked.", "properties": {"barrier for electrons": {"bar": "unchecked", "least_change_taken_as_resolved": "0.6 eV"}}, "failed": {"barrier for holes": "an error in a change of 1.12 eV, against a bar of 0.35 and 1.07 for predicting no change, mostly through three doubtful measurements among nine"}}, "caution": "Some of these results are doubtful; see the notes after them.", "first": {"name": "SnSe2", "formula": "SnSe2", "structure_type": "octahedra, like CdI₂", "edges_against_the_facing_vacuum_eV": {"r2SCAN": {"valence": -6.34, "conduction": -5.214}, "HSE06": {"valence": -6.574, "conduction": -5.08}, "HSE06_with_spin_orbit_shift": {"valence": -6.52, "conduction": -5.068}}, "edges_in_this_cell's_zone": ["Γ", "M"], "gap_eV": 1.452, "least_direct_gap_eV": 1.83, "vacuum_rise_from_far_to_facing_side_eV": -0.0, "before_relaxing": {"symbols": ["Se", "Sn", "Se"], "cell": [[3.7037, 0.0, 0.0], [-1.85185, 3.207498, 0.0], [0.0, 0.0, 16.922763]], "positions": [[-0.0, 2.138332, 7.0], [0.0, 0.0, 8.461381], [1.85185, 1.069166, 9.922763]]}, "relaxed": {"symbols": ["Se", "Sn", "Se"], "cell": [[3.819432, 0.0, 0.0], [-1.909716, 3.307725, 0.0], [0.0, 0.0, 17.158352]], "positions": [[-0.0, 2.20515, 7.0], [-0.0, 0.0, 8.579176], [1.909716, 1.102575, 10.158352]]}}, "second": {"name": "WSeTe", "formula": "WTeSe", "structure_type": "trigonal prisms, like MoS₂", "edges_against_the_facing_vacuum_eV": {"r2SCAN": {"valence": -4.731, "conduction": -3.255}, "HSE06": {"valence": -4.903, "conduction": -3.104}, "HSE06_with_spin_orbit_shift": {"valence": -4.648, "conduction": -3.154}}, "edges_in_this_cell's_zone": ["K", "K"], "gap_eV": 1.493, "least_direct_gap_eV": 1.493, "vacuum_rise_from_far_to_facing_side_eV": -0.772, "before_relaxing": {"symbols": ["Se", "W", "Te"], "cell": [[3.3667, 0.0, 0.0], [-1.68335, 2.915648, 0.0], [0.0, 0.0, 17.626594]], "positions": [[-0.0, 1.943765, 7.0], [0.0, 0.0, 8.681272], [-0.0, 1.943765, 10.626594]]}, "relaxed": {"symbols": ["Se", "W", "Te"], "cell": [[3.420132, 0.0, 0.0], [-1.710066, 2.961921, 0.0], [0.0, 0.0, 17.471381]], "positions": [[-0.0, 1.974614, 7.0], [-0.0, 0.0, 8.614194], [-0.0, 1.974614, 10.471381]]}}, "alignment": "type III, with the conduction edge of SnSe₂ 0.02 eV below the valence edge of WSeTe", "barriers_from_first_into_second_eV": {"electron": 1.518, "hole": -1.476}, "stack": {"principal_strains": [[0.0171, 0.0171], [-0.0163, -0.0163]], "spacing_A": 3.659, "rigid_binding_meV_per_A2": 15.62, "rise_of_second_sheet_by_the_dipole_eV": -0.396, "before_relaxing": {"symbols": ["Se", "Sn", "Se", "Se", "Sn", "Se", "Se", "Sn", "Se", "Se", "W", "Te", "Se", "W", "Te", "Se", "W", "Te", "Se", "W", "Te"], "cell": [[6.728796, 0.0, 0.0], [3.364398, 5.827308, 0.0], [0.0, 0.0, 24.058733]], "positions": [[2.242932, 0.0, 7.0], [0.0, 0.0, 8.579176], [4.485864, 3.884872, 10.158352], [5.60733, 1.942436, 7.0], [3.364398, 1.942436, 8.579176], [4.485864, 0.0, 10.158352], [2.242932, 3.884872, 7.0], [6.728796, 3.884872, 8.579176], [1.121466, 1.942436, 10.158352], [3.674398, 2.112436, 17.058733], [1.992199, 3.083654, 15.444539], [3.674398, 2.112436, 13.587352], [7.038796, 2.112436, 17.058733], [5.356597, 3.083654, 15.444539], [7.038796, 2.112436, 13.587352], [5.356597, 5.02609, 17.058733], [0.31, 0.17, 15.444539], [5.356597, 5.02609, 13.587352], [8.720995, 5.02609, 17.058733], [3.674398, 0.17, 15.444539], [8.720995, 5.02609, 13.587352]]}, "relaxed": {"symbols": ["Se", "Sn", "Se", "Se", "Sn", "Se", "Se", "Sn", "Se", "Se", "W", "Te", "Se", "W", "Te", "Se", "W", "Te", "Se", "W", "Te"], "cell": [[6.728796, 0.0, 0.0], [3.364398, 5.827308, 0.0], [0.0, 0.0, 24.304228]], "positions": [[2.240198, -0.000253, 7.0], [0.000594, -0.000581, 8.558612], [4.483151, 3.881507, 10.128813], [5.607445, 1.94079, 7.002517], [3.364168, 1.941722, 8.561072], [4.482384, 0.006283, 10.128281], [2.245635, 3.886407, 7.001711], [6.728463, 3.885838, 8.559132], [1.12827, 1.939259, 10.122978], [3.674279, 2.112154, 17.303559], [1.992499, 3.081951, 15.66995], [3.673038, 2.111534, 13.780091], [7.037677, 2.112903, 17.304228], [5.353875, 3.085316, 15.669155], [7.033134, 2.113956, 13.790859], [5.357311, 5.026954, 17.303384], [0.310704, 0.169776, 15.669676], [5.359202, 5.029462, 13.783608], [8.72122, 5.025751, 17.303701], [3.676389, 0.170394, 15.667506], [8.724713, 5.022213, 13.786273]]}}, "notes_on_the_results": {"warnings": ["Whatever its alignment is said to be, the junction has next to no gap, by HSE06's or r²SCAN's edges or at the k-points of the strained stack. Electrons can then cross between the sheets, which the stack's coarse k-mesh counts badly, so the dipole, the barriers and the type of alignment are unreliable."]}, "run_times": ["r²SCAN+rVV10 relaxation of a free sheet in VASP, on 8×8 k-points (3 atoms): 211 s on 16 vCPUs (AMD EPYC).", "r²SCAN and HSE06 bands of a free sheet in VASP, on 12×12 k-points (3 atoms): 139 s on 16 vCPUs (Intel Xeon).", "r²SCAN bands of a free sheet with spin–orbit coupling in VASP, on 24×24 k-points (3 atoms): 206 s on 16 vCPUs (AMD EPYC).", "r²SCAN+rVV10 relaxation of a free sheet in VASP, on 9×9 k-points (3 atoms): 325 s on 16 vCPUs (Intel Xeon).", "r²SCAN and HSE06 bands of a free sheet in VASP, on 18×18 k-points (3 atoms): 241 s on 16 vCPUs (Intel Xeon).", "r²SCAN bands of a free sheet with spin–orbit coupling in VASP, on 36×36 k-points (3 atoms): 333 s on 16 vCPUs (AMD EPYC).", "r²SCAN+rVV10 search for the stack's spacing in VASP, on 3×3 k-points (21 atoms): 397 s on 16 vCPUs (Intel Xeon).", "r²SCAN+rVV10 relaxation of the stack in VASP, on 3×3 k-points (21 atoms): 313 s on 16 vCPUs (AMD EPYC).", "r²SCAN+rVV10 energy and dipole of the stack in VASP, on 3×3 k-points (21 atoms): 161 s on 16 vCPUs (Intel Xeon).", "r²SCAN+rVV10 energy and dipole of the stack's lower sheet in VASP, on 3×3 k-points (9 atoms): 76 s on 16 vCPUs (AMD EPYC).", "r²SCAN+rVV10 energy and dipole of the stack's upper sheet in VASP, on 3×3 k-points (12 atoms): 194 s on 16 vCPUs (AMD EPYC)."]}